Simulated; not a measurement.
{"formula": "La3BiO4Se3", "space_group": "Amm2", "property": "phonon spectrum", "method": {"name": "harmonic phonons by finite displacements in r²SCAN", "program": "Our DFT code for the forces and phonopy 4.13 for the interpolation, with our own scripts for the force constants and sums", "known_error": "In our tests of r²SCAN, 11 of 136 crystals with a measured structure had an imaginary mode, and in 7 crystals whose lowest mode was at 20i to 73i cm⁻¹, VASP's lay within 9 cm⁻¹ of it."}, "notes": ["The force constants are from frozen waves at 12 distinct wavevectors, on a superlattice that is at least 16 Å across.", "The LO–TO splitting is from Born charges and ε∞ found by perturbation theory in our DFT code with r²SCAN.", "The optical frequencies at Γ are without the shift of the longitudinal modes.", "The zone's boundary is listed only where a wave doubles the cell.", "The dispersion's lines are in the reciprocal axes of the conventional cell, and run from Γ up to the wave that doubles the primitive cell. A point with * is interpolated, which is least sure for the lowest branches, and can make a real mode imaginary. At ζ = 0 the longitudinal modes have their shift for that direction.", "A negative frequency is an imaginary one.", "Wavevectors q are in the reciprocal axes of the conventional cell.", "The vibrations are calculated without spin–orbit coupling, which can shift them with such heavy atoms.", "The remaining notes are on the crystal's structure and ground state.", "Without spin–orbit coupling, the gap in r²SCAN of a compound of Pb, Bi or Po can be far wider than the real one, as it is in PbTe and Bi₂Te₃.", "With spin–orbit coupling a gap in r²SCAN is usually too narrow, so it needn't be nearer the real one than the gap without."], "caution": "Some of these results are doubtful; see the notes after them.", "structure": {"cell": {"a": 8.495, "b": 4.069, "c": 13.265}, "sites": [["La", "2a", 0, 0, 0], ["La", "4c", 0.2378, 0, 0.3121], ["Bi", "2b", 0.5, 0, 0.9776], ["O", "2a", 0, 0, 0.4127], ["O", "2b", 0.5, 0, 0.3862], ["O", "4c", 0.2494, 0, 0.9084], ["Se", "2a", 0, 0, 0.6892], ["Se", "4c", 0.3534, 0, 0.6407]], "relaxed_in": "r²SCAN", "starting_structure": "a calculated one, made by putting other elements into a structure from the Materials Project or the Crystallography Open Database and relaxing it with the learned potential PET-OMat"}, "values": {"has_imaginary_modes": true, "most_imaginary_frequency_cm-1": -16, "most_imaginary_at": "q = (0, 0, 1)", "highest_frequency_cm-1": 509, "optical_frequencies_at_gamma_cm-1": [30, 39, 73, 78, 85, 89, 103, 104, 108, 116, 122, 126, 128, 138, 162, 170, 186, 206, 238, 256, 302, 302, 317, 344, 356, 396, 402, 405, 437, 441], "highest_longitudinal_frequency_at_gamma_cm-1": 499, "frequencies_at_zone_boundary_cm-1": {"q = (0, 0, 1)": [-16, 30, 49, 64, 67, 70, 81, 86, 92, 92, 92, 113, 113, 120, 125, 125, 136, 169, 173, 195, 208, 242, 259, 302, 306, 328, 344, 357, 395, 406, 427, 436, 500], "q = (0, 1/2, 1/2)": [22, 65, 73, 81, 93, 98, 99, 104, 108, 111, 115, 120, 123, 131, 138, 153, 162, 179, 191, 201, 207, 245, 264, 271, 272, 313, 318, 327, 357, 395, 437, 495, 507], "q = (1/2, 0, 0)": [33, 33, 41, 44, 55, 60, 77, 79, 102, 107, 108, 113, 118, 128, 135, 136, 144, 144, 161, 184, 210, 239, 294, 302, 331, 341, 357, 369, 403, 410, 422, 424, 442], "q = (1/2, 0, 1)": [34, 55, 58, 63, 66, 68, 77, 77, 83, 100, 106, 107, 114, 126, 134, 134, 149, 152, 165, 176, 209, 243, 296, 296, 332, 350, 360, 368, 369, 390, 404, 448, 462], "q = (1/2, 1/2, 1/2)": [52, 69, 77, 78, 92, 96, 103, 105, 106, 114, 117, 129, 130, 137, 139, 149, 158, 169, 189, 202, 206, 251, 271, 280, 294, 296, 311, 316, 317, 413, 469, 479, 506]}, "dispersion_cm-1": {"(ζ, 0, 0)": {"ζ = 0": [0, 0, 0, 39, 45, 73, 78, 85, 89, 103, 104, 108, 122, 124, 126, 127, 145, 162, 170, 186, 206, 238, 300, 302, 317, 344, 353, 356, 397, 402, 405, 437, 443], "ζ = 1/12*": [-4, 8, 15, 39, 47, 72, 76, 86, 91, 103, 105, 108, 121, 123, 127, 128, 145, 161, 170, 186, 206, 238, 299, 302, 318, 342, 356, 357, 393, 405, 406, 437, 443], "ζ = 1/4*": [11, 23, 39, 43, 56, 62, 67, 89, 98, 103, 107, 115, 119, 122, 128, 130, 146, 157, 166, 185, 208, 239, 296, 302, 327, 336, 364, 366, 386, 404, 416, 435, 443], "ζ = 1/2": [33, 33, 41, 44, 55, 60, 77, 79, 102, 107, 108, 113, 118, 128, 135, 136, 144, 144, 161, 184, 210, 239, 294, 302, 331, 341, 357, 369, 403, 410, 422, 424, 442]}, "(0, ζ, 0)": {"ζ = 0": [0, 0, 0, 30, 64, 73, 82, 85, 89, 104, 108, 116, 116, 126, 127, 127, 138, 162, 170, 186, 206, 256, 302, 302, 302, 317, 356, 396, 402, 403, 437, 441, 447], "ζ = 1/2": [22, 65, 74, 80, 94, 98, 98, 104, 108, 111, 115, 120, 123, 131, 138, 153, 161, 179, 191, 201, 206, 245, 264, 271, 272, 313, 318, 327, 357, 396, 436, 495, 507], "ζ = 1": [-16, 30, 49, 64, 67, 70, 81, 86, 92, 92, 92, 113, 113, 120, 125, 125, 136, 169, 173, 195, 208, 242, 259, 302, 306, 328, 344, 357, 395, 406, 427, 436, 500]}, "(0, 0, ζ)": {"ζ = 0": [0, 0, 0, 30, 39, 73, 78, 86, 89, 103, 104, 116, 117, 122, 127, 138, 160, 162, 171, 186, 207, 238, 256, 302, 302, 319, 344, 356, 396, 405, 437, 441, 499], "ζ = 1/2": [-14, 24, 40, 47, 52, 70, 80, 80, 91, 96, 100, 114, 120, 121, 126, 137, 142, 166, 172, 192, 207, 240, 258, 302, 304, 323, 344, 356, 395, 406, 432, 439, 499], "ζ = 1": [-16, 30, 49, 64, 67, 70, 81, 86, 92, 92, 92, 113, 113, 120, 125, 125, 136, 169, 173, 195, 208, 242, 259, 302, 306, 328, 344, 357, 395, 406, 427, 436, 500]}}, "density_of_states": {"bin_width_cm-1": 40, "percent_of_modes": [2, 13, 20, 16, 8, 5, 4, 10, 6, 4, 3, 5, 3], "percent_imaginary": 0.1}, "mean_frequency_cm-1": null, "zero_point_energy_meV_per_atom": null, "vibrational_entropy_J_per_K_mol_atoms": null, "isochoric_heat_capacity_J_per_K_mol_atoms": null}, "ground_state": {"method": "r²SCAN", "program": "our DFT code", "energy_above_hull_meV_per_atom": 25, "magnetic_order": "none"}, "notes_on_the_results": {"notes": ["There are imaginary modes at 2 of the 12 wavevectors that were calculated. The lowest calculated mode is 16i cm⁻¹ at the zone-boundary point q = (0, 0, 1). It has 44% of its kinetic energy on La, 34% on Se and 17% on Bi, and moves the atoms mostly along a. So the crystal would probably distort at 0 K, unless zero-point motion prevents it. Heat can make such a structure stable, which harmonic phonons can't show.", "The sums over the modes don't count as values, since they need every mode to be real. With every imaginary mode taken as a real one of the same size, the sums over the zone give a mean frequency of 202 cm⁻¹, a zero-point energy of 37.6 meV per atom, and at 298 K an entropy of 32.4 and a heat capacity of 22.5 J/(K·mol of atoms). The lowest gap in the spectrum runs from 210 to 224 cm⁻¹."]}, "run_times": {"this_property": ["Our DFT code, r²SCAN single point (11 atoms, 128 k-points): 33 s on 4 vCPUs (Intel Xeon).", "Our DFT code, r²SCAN single point, 199 runs: from 11 s (11 atoms, 128 k-points) to 3.2 min (44 atoms, 32 k-points) on 16 vCPUs, summing to 4.1 h.", "Our DFT code, r²SCAN DFPT permittivity and Born charges with their ground state (11 atoms, 80 k-points, 300-point k-mesh for the density and further k-points of its own for the field's response): 1.7 min on 16 vCPUs (AMD EPYC).", "phonopy, phonon spectrum and thermal properties from given force constants (11 atoms): 4 s on 4 vCPUs (AMD EPYC).", "phonopy, phonon density of states from given force constants (11 atoms): 3 s on 4 vCPUs (AMD EPYC).", "phonopy, phonon dispersion from given force constants (11 atoms): 2 s on 4 vCPUs (AMD EPYC).", "Together these used 66 vCPU-hours."]}}